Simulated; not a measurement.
{"property": "formation energy and charge levels of a defect in a 2D semiconductor or insulator", "host": "monolayer WSe₂ (2H)", "formula": "WSe2", "defect": "Pb on a site of W", "symbol": "Pb_W", "series": ["Atoms on a site of W, in monolayer WSe₂, with what is put in changing", "Monolayers with Pb on the site of a cation, with the host changing"], "method": "Plane-wave PAW DFT in our DFT code, on a free-standing monolayer that repeats only in its plane, with no symmetry and no vibrations. r²SCAN+rVV10 made 71 rough relaxations in a cell of 48 sites at one k-point, from different sites, remade bonds, random moves and net spins, and from the lowest neutral shapes among 120 relaxations in the learned potential PET-MAD and in another. r²SCAN+rVV10 relaxed the lowest few at each charge in the main cell of 108 sites at Γ, and HSE06, which has no dispersion here, relaxed the lowest few of those, and each charge's shape at the next. r²SCAN+rVV10 also tried HSE06's lowest. rev-vdW-DF2 relaxed only r²SCAN+rVV10's lowest, or failing that HSE06's. Each of these three functionals has its own lattice, which is held. Forces were brought under 0.025 eV/Å. The charges from −2 to +2 were tried. The screened hybrid is a single point on HSE06's structure. It is r²SCAN with a share of exact exchange that follows the sheet's calculated screening, from 6% at short range to 100% at long range. Spin–orbit coupling is only in the values that name it, which are single points with any moment along the normal. Each listed charge's lowest state in the main cell was tested by our DFT code's search for lower electronic states. A charged cell is corrected to a lone defect by our own form of the dielectric-slab correction (after Komsa and others, Phys. Rev. X 4, 031044), with r²SCAN+rVV10's static polarisabilities and the far atoms' potentials.", "lab_check_and_known_error": "This kind missed its lab check for levels, sites and ionisation energies, and passed it for the type of doping. The levels were measured by tunnelling in Mo and W dichalcogenides on substrates, while these sheets are free, and are themselves uncertain by 0.1 to 0.35 eV. With spin–orbit shifts added, HSE06's one-electron levels missed 21 measured depths by 0.30 eV on average (14% of the gap, against a mark of 10%), mostly by being shallower, and ordered 87% of clearly different pairs rightly. Its charge transition levels missed 12 by 0.29 eV (15%), the screened hybrid's by 0.27 (14%), and both ordered only 55% rightly. HSE06 had the measured type of doping in 24 of 26 cases, and the site, shape or spin in 10 of 14, some of them measured on thicker crystals, and two hosts' ionisation energies missed by 3% on average. Before doubtful measurements were set aside those were 25 of 29, 10 of 15 and, for three hosts, 6%. No formation energy was checked against a measurement. In r²SCAN+rVV10, and mostly in Mo and W dichalcogenides, a cell about twice as large moved formation energies and levels by 0.02 eV on average (under 1% of the mean energy or gap), though a shallow carrier's can move by 0.2. In that functional VASP repeated 49 formation energies to 0.02 eV on average (0.7% of their mean size), and 99 levels to under 0.01 eV (0.3% of the gap). In 59 cases from across this kind, a search with three times the starts found an HSE06 state that was over 0.1 eV lower (4% of a typical gap) at 10 of 195 charges, by up to 0.85 eV, though at none in a Mo or W dichalcogenide.", "definitions": "A defect counts as named while its guests stay near their sites and no other atom leaves its own by most of a bond. Other defects of the same atoms, such as swaps, weren't searched in full. Charge transition levels are thermodynamic, between the lowest shapes and spins found at each charge, and include the weakly screened energy of charging a sheet in vacuum. Of the band gaps, only the screened hybrid's and G₀W₀'s have that energy too, so a level just beyond another method's edge (a negative depth) can be inside a free sheet's gap. The screened hybrid's depths can be a few tenths of an eV too large, as its gap is mostly wider than G₀W₀'s and lacks spin–orbit coupling. A substrate or a dielectric would narrow the gap, and make donors and acceptors shallower. A carrier spreads over the cell if its mean weight on the outer half of the atoms is over 60% of that on all. A charge that is only such a carrier isn't counted, and a method that doesn't hold a charge has no value for its levels. A defect that is positive at mid-gap acts as a donor, and one that is negative as an acceptor, while a neutral one may still be a deep trap. There two charges are given where a level lies within 0.1 eV, and a neutral defect's spread carrier counts as given up. The screening length is 2π times the in-plane polarisability. One-electron levels are Kohn–Sham eigenvalues above that method's valence band, aligned by the far atoms with no charge correction. They're among the ten bands on either side of the last filled one, less those that spread over the cell. Without spin or spin–orbit coupling each holds two electrons. HSE06's solid reservoirs have r²SCAN+rVV10's cells, which are scaled to its own minimum unless they hold layers, chains or molecules. In a limit that is rich in one of the host's elements, the monolayer sets the other's, and no further compound is considered. A method in which the monolayer is unstable against its elements has no such limits. Heights count from the bent sheet, and nearest atoms are in Å from the defect's middle, with z along the normal. Moments are Hirshfeld's. A small v is a vacancy.", "notes": ["Pb_W(+1) is counted, in r²SCAN+rVV10 and the runs that start from it, with a net spin of 1 μB.", "Pb_W(+1) has another spin within 0.05 eV in HSE06, so its spin is undecided.", "Pb_W(0) has another spin within 0.05 eV in HSE06, so its spin is undecided.", "Pb_W(0) ended with other moments in r²SCAN+rVV10 with spin–orbit coupling than it started with.", "In r²SCAN+rVV10 the level to the charge +2 lies well inside the valence band, and isn't listed.", "In HSE06 the charge -2 is stable over less than 0.15 eV, which is within the method's error."], "host_values": {"lattice_constants_Å": {"HSE06": [3.287], "r²SCAN+rVV10": [3.299], "rev-vdW-DF2": [3.304]}, "bonds_in_HSE06_Å": {"W–Se": [2.52]}, "band_gap_eV": {"HSE06": 2.08, "screened hybrid": 2.58, "r²SCAN+rVV10": 1.7, "rev-vdW-DF2": 1.6, "r²SCAN+rVV10 with spin–orbit coupling": 1.41, "G₀W₀ from r²SCAN, on HSE06's structure": 2.35}, "valence_band_from_the_vacuum_eV": {"HSE06": -5.47, "screened hybrid": -5.77, "r²SCAN+rVV10": -5.34, "rev-vdW-DF2": -5.31, "r²SCAN+rVV10 with spin–orbit coupling": -5.09}, "static_screening_length_in_r²SCAN+rVV10_Å": 44.1, "formation_energy_eV_per_formula_unit": {"HSE06": -1.94, "r²SCAN+rVV10": -1.62, "rev-vdW-DF2": -1.48}}, "formation_energy_when_neutral_eV": {"from fcc Pb and bcc W": {"HSE06": 5.75, "r²SCAN+rVV10": 5.2, "rev-vdW-DF2": 5.15}, "on the two limits": "They are lower bounds, since a guest's own compounds with the host's elements may form first, which can raise them by several eV.", "W-rich, with Pb from fcc Pb": {"HSE06": 5.75, "r²SCAN+rVV10": 5.2, "rev-vdW-DF2": 5.15}, "Se-rich, with Pb from fcc Pb": {"HSE06": 3.8, "r²SCAN+rVV10": 3.58, "rev-vdW-DF2": 3.67}}, "charge_with_the_Fermi_level_at_mid_gap": {"HSE06": "0 or -1", "screened hybrid": "0 or -1", "r²SCAN+rVV10": "0 or -1", "rev-vdW-DF2": "0 or -1"}, "charges_stable_within_the_gap": {"HSE06": [1, 0, -1, -2], "screened hybrid": [1, 0, -1, -2]}, "charge_transition_levels": [{"transition": "(+1/0)", "caution": "Some of these results are doubtful; see the notes after them.", "from_the_vacuum_eV": {"HSE06": -5.22, "screened hybrid": -5.25, "r²SCAN+rVV10": -5.29, "rev-vdW-DF2": -5.34, "r²SCAN+rVV10 with spin–orbit coupling": -5.24}, "above_the_valence_band_eV": {"HSE06": 0.25, "screened hybrid": 0.52, "r²SCAN+rVV10": 0.06, "rev-vdW-DF2": -0.03, "r²SCAN+rVV10 with spin–orbit coupling": -0.15}, "below_the_conduction_band_eV": {"HSE06": 1.83, "screened hybrid": 2.06, "r²SCAN+rVV10": 1.65, "rev-vdW-DF2": 1.63, "r²SCAN+rVV10 with spin–orbit coupling": 1.56}, "notes_on_the_results": {"caution": ["At the charge +1, r²SCAN+rVV10 has another shape or spin than HSE06, and rev-vdW-DF2 starts from that."]}}, {"transition": "(0/-1)", "from_the_vacuum_eV": {"HSE06": -4.4, "screened hybrid": -4.42, "r²SCAN+rVV10": -4.42, "rev-vdW-DF2": -4.48, "r²SCAN+rVV10 with spin–orbit coupling": -4.39}, "above_the_valence_band_eV": {"HSE06": 1.07, "screened hybrid": 1.35, "r²SCAN+rVV10": 0.92, "rev-vdW-DF2": 0.83, "r²SCAN+rVV10 with spin–orbit coupling": 0.7}, "below_the_conduction_band_eV": {"HSE06": 1.01, "screened hybrid": 1.23, "r²SCAN+rVV10": 0.78, "rev-vdW-DF2": 0.77, "r²SCAN+rVV10 with spin–orbit coupling": 0.71}}, {"transition": "(-1/-2)", "from_the_vacuum_eV": {"HSE06": -3.54, "screened hybrid": -3.56, "r²SCAN+rVV10": -3.58, "rev-vdW-DF2": -3.64, "r²SCAN+rVV10 with spin–orbit coupling": -3.54}, "above_the_valence_band_eV": {"HSE06": 1.94, "screened hybrid": 2.2, "r²SCAN+rVV10": 1.76, "rev-vdW-DF2": 1.67, "r²SCAN+rVV10 with spin–orbit coupling": 1.55}, "below_the_conduction_band_eV": {"HSE06": 0.14, "screened hybrid": 0.37, "r²SCAN+rVV10": -0.06, "rev-vdW-DF2": -0.07, "r²SCAN+rVV10 with spin–orbit coupling": -0.14}}], "agreement_of_the_methods": "HSE06, r²SCAN+rVV10 and rev-vdW-DF2 agree on the sign of the formation energy from the elements, and span 0.60 eV, or 10% of the largest. HSE06, screened hybrid, r²SCAN+rVV10 and rev-vdW-DF2 agree on its charge at mid-gap, though a level lies close to there. From the vacuum, the 4 functionals' (+1/0) levels span 0.12 eV, or 6% of HSE06's gap. From the vacuum, the 4 functionals' (0/-1) levels span 0.08 eV, or 4% of HSE06's gap. From the vacuum, the 4 functionals' (-1/-2) levels span 0.10 eV, or 5% of HSE06's gap.", "states": [{"charge": 1, "method": "HSE06", "net_spin_μB": 3, "structure": "One Pb lies on a site of W, with 6 Se at 2.74 Å and 6 W at 3.46 Å.", "largest_moments_μB": ["W 0.35", "W 0.35", "W 0.35", "W 0.35", "W 0.35", "W 0.35", "Pb 0.12"], "Bader_charges_e": ["Pb +1.00"], "one_electron_levels_in_the_gap_eV": {"HSE06": ["0.09 (×2): up, filled, 66% on W, 32% on Se", "1.17: up, empty, 70% on Se, 18% on W, 12% on Pb", "1.55: up, empty, 71% on W, 29% on Se", "1.99 (×2): up, empty, 54% on W, 44% on Se", "0.71: down, empty, 52% on W, 37% on Se, 11% on Pb", "0.95 (×2): down, empty, 62% on W, 35% on Se", "1.48: down, empty, 60% on Se, 33% on W, 7% on Pb"], "r²SCAN+rVV10 with spin–orbit coupling": ["0.21: empty", "0.28: empty", "0.39: empty", "0.76: empty", "0.82: empty", "1.11: empty", "1.26: empty", "1.39: empty"]}, "charge_correction_eV": 0.72, "nearest_atoms": ["Pb 0.00 0.00 0.00", "Se 0.01 2.16 -1.68", "Se 1.87 -1.08 -1.68", "Se -1.87 -1.08 1.68", "Se 0.01 2.16 1.68", "Se 1.87 -1.08 1.68", "Se -1.87 -1.08 -1.68", "W -3.46 -0.05 0.00", "W -1.69 3.03 0.00", "W 1.78 -2.98 0.00", "W 3.47 -0.04 0.00", "W -1.77 -2.98 0.00", "W 1.70 3.02 0.00"], "next_states_found": [{"higher_by_eV": {"HSE06": 0.02}, "net_spin_μB": 1, "structure": "One Pb lies on a site of W, with 6 Se at 2.74 Å and 6 W at 3.46 (×4) and 3.48 (×2) Å. Its moments are opposed (a broken-symmetry state), so this isn't a true gap between multiplets."}]}, {"charge": 0, "method": "HSE06", "net_spin_μB": 2, "structure": "One Pb lies 0.05 Å sideways from a site of W, with 6 Se at 2.74 (×4) and 2.76 (×2) Å and 6 W at 3.45 (×4) and 3.51 (×2) Å.", "largest_moments_μB": ["W 0.37", "W 0.37", "W 0.33", "W 0.33", "W 0.07", "W 0.07", "Pb 0.06"], "Bader_charges_e": ["Pb +0.96"], "one_electron_levels_in_the_gap_eV": {"HSE06": ["0.03: up, filled, 65% on W, 30% on Se, 5% on Pb", "0.19: up, filled, 65% on W, 34% on Se", "0.32: up, filled, 63% on W, 34% on Se", "1.35: up, empty, 67% on Se, 22% on W, 11% on Pb", "1.63: up, empty, 69% on W, 30% on Se", "2.03: up, empty, 53% on W, 46% on Se", "0.37: down, filled, 58% on W, 35% on Se, 7% on Pb", "0.96: down, empty, 59% on W, 35% on Se, 6% on Pb", "1.03: down, empty, 62% on W, 35% on Se", "1.54: down, empty, 61% on Se, 31% on W, 8% on Pb"], "r²SCAN+rVV10 with spin–orbit coupling": ["0.13 (×2): filled", "0.40 (×2): empty", "0.90 (×2): empty", "1.29 (×2): empty"]}, "nearest_atoms": ["Pb 0.00 0.00 0.00", "Se -1.83 -1.16 -1.67", "Se 1.83 -1.16 -1.67", "Se -1.84 -1.16 1.67", "Se 1.84 -1.16 1.67", "Se 0.00 2.18 1.70", "Se 0.00 2.18 -1.70", "W 1.68 3.00 0.00", "W -1.68 3.01 0.00", "W 3.44 -0.12 0.00", "W -3.45 -0.12 0.00", "W -1.75 -3.04 0.00", "W 1.75 -3.04 0.00"], "next_states_found": [{"higher_by_eV": {"HSE06": 0.02}, "net_spin_μB": 0, "structure": "One Pb lies on a site of W, with 6 Se at 2.73 (×4) and 2.76 (×2) Å and 6 W at 3.45 (×4) and 3.50 (×2) Å. Its moments are opposed (a broken-symmetry state), so this isn't a true gap between multiplets."}, {"higher_by_eV": {"HSE06": 0.21}, "net_spin_μB": 0, "structure": "One Pb lies on a site of W, with 6 Se at 2.71 (×2) and 2.76 (×4) Å and 6 W at 3.44, 3.46 (×2), 3.49 (×2) and 3.50 Å."}]}, {"charge": -1, "method": "HSE06", "net_spin_μB": 1, "structure": "One Pb lies on a site of W, with 6 Se at 2.71 (×2) and 2.75 (×4) Å and 6 W at 3.46 Å.", "largest_moments_μB": ["W 0.36", "W 0.36", "W 0.14", "W 0.14", "W -0.11", "W -0.11", "W 0.07"], "Bader_charges_e": ["Pb +0.98"], "one_electron_levels_in_the_gap_eV": {"HSE06": ["0.21: up, filled, 64% on W, 31% on Se, 5% on Pb", "0.42: up, filled, 63% on W, 34% on Se", "0.51: up, filled, 64% on W, 33% on Se", "1.50: up, empty, 67% on Se, 22% on W, 11% on Pb", "1.82: up, empty, 63% on W, 36% on Se", "0.44: down, filled, 60% on W, 32% on Se, 8% on Pb", "0.51: down, filled, 64% on W, 34% on Se", "1.15: down, empty, 59% on W, 37% on Se", "1.60: down, empty, 63% on Se, 28% on W, 9% on Pb"], "r²SCAN+rVV10 with spin–orbit coupling": ["0.04: filled", "0.14: filled", "0.19: filled", "0.29: filled", "0.35: filled", "0.58: empty", "0.95: empty", "1.04: empty", "1.31: empty"]}, "charge_correction_eV": 0.74, "nearest_atoms": ["Pb 0.00 0.00 0.00", "Se 1.86 -1.07 1.66", "Se 1.86 -1.07 -1.66", "Se -1.87 -1.12 -1.68", "Se 0.04 2.18 1.68", "Se 0.04 2.18 -1.68", "Se -1.87 -1.12 1.68", "W 1.76 -2.98 0.00", "W 3.46 -0.04 0.00", "W -1.63 3.05 0.00", "W -3.46 -0.11 0.00", "W 1.73 3.01 0.00", "W -1.74 -3.01 0.00"], "next_states_found": [{"higher_by_eV": {"HSE06": 0.42}, "net_spin_μB": 3, "structure": "One Pb lies on a site of W, with 6 Se at 2.78 (×4) and 2.82 (×2) Å and 6 W at 3.42 (×2), 3.44 (×2) and 3.47 (×2) Å."}]}, {"charge": -2, "method": "HSE06", "net_spin_μB": 0, "structure": "One Pb lies on a site of W, with 6 Se at 2.73 Å and 6 W at 3.45 (×3) and 3.47 (×3) Å.", "Bader_charges_e": ["Pb +1.00"], "one_electron_levels_in_the_gap_eV": {"HSE06": ["0.49: filled, 63% on W, 29% on Se, 8% on Pb", "0.69 (×2): filled, 62% on W, 36% on Se", "1.67: empty, 66% on Se, 24% on W, 10% on Pb"], "r²SCAN+rVV10 with spin–orbit coupling": ["0.24 (×2): filled", "0.35 (×2): filled", "0.54 (×2): filled", "1.11 (×2): empty"]}, "charge_correction_eV": 2.98, "nearest_atoms": ["Pb 0.00 0.00 0.00", "Se -1.88 -1.08 1.67", "Se -1.88 -1.08 -1.67", "Se 1.86 -1.09 1.67", "Se 1.86 -1.09 -1.67", "Se -0.02 2.16 -1.67", "Se -0.02 2.16 1.67", "W 3.45 -0.04 0.00", "W 1.68 3.01 0.00", "W 1.75 -2.98 0.00", "W -1.78 -2.98 0.00", "W -3.47 -0.04 0.00", "W -1.71 3.02 0.00"], "next_states_found": [{"higher_by_eV": {"HSE06": 0.44}, "net_spin_μB": 2, "structure": "One Pb lies on a site of W, with 6 Se at 2.76 (×2) and 2.80 (×4) Å and 6 W at 3.44 (×5) and 3.46 Å."}]}], "run_times": ["r²SCAN+rVV10 single point in our DFT code (48 atoms): 18 s on 4 vCPUs (AMD EPYC).", "r²SCAN+rVV10 rough relaxations of the search, up to eight in turn, in our DFT code, 18 runs (48 atoms): 46 to 1,271 s each on 4 vCPUs (AMD EPYC 9755).", "relaxations with a learned potential, and not DFT (48 atoms): 3 s on one shared H100.", "relaxations with the learned potential PET-MAD, and not DFT (48 atoms): 87 s on 16 vCPUs (Intel Xeon).", "r²SCAN+rVV10 single point in our DFT code, 6 runs (108 atoms): 36 to 160 s each on 16 vCPUs (AMD EPYC, AMD EPYC 9755, Intel Xeon 6975P-C).", "r²SCAN+rVV10 relaxation in our DFT code, 11 runs (108 atoms): 92 to 372 s each on 16 vCPUs (AMD EPYC 9755, Intel Xeon 6975P-C, Intel Xeon Platinum 8488C).", "HSE06 single point in our DFT code (108 atoms): 14 s on one H200.", "HSE06 relaxation in our DFT code, 11 runs (108 atoms): 13 to 48 s each on one H100.", "HSE06 search for a lower electronic state in our DFT code, 4 runs (108 atoms): 46 to 67 s each on one H100.", "r²SCAN+rVV10 search for a lower electronic state in our DFT code, 5 runs (108 atoms): 497 to 3,175 s each on 16 vCPUs (AMD EPYC 9755, Intel Xeon 6975P-C, Intel Xeon Platinum 8488C).", "screened hybrid single point in our DFT code (108 atoms): 24 s on one H100.", "screened hybrid single point with a search for a lower electronic state in our DFT code, 4 runs (108 atoms): 45 to 118 s each on one H100.", "rev-vdW-DF2 single point in our DFT code (108 atoms): 27 s on 16 vCPUs (AMD EPYC).", "rev-vdW-DF2 relaxation with a search for a lower electronic state in our DFT code, 4 runs (108 atoms): 99 to 650 s each on 16 vCPUs (Intel Xeon 6975P-C, Intel Xeon Platinum 8259CL, Intel Xeon Platinum 8488C).", "r²SCAN+rVV10 spin–orbit single point in our DFT code (108 atoms): 14 s on one H100.", "r²SCAN+rVV10 spin–orbit single point with a search for a lower electronic state in our DFT code, 4 runs (108 atoms): 21 to 136 s each on one H100."]}